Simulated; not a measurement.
{"formula": "Hf3Ru4Ge", "space_group": "Pmmm", "property": "Mössbauer parameters", "of": {"nucleus": "99Ru"}, "method": {"name": "r²SCAN", "program": "dft", "known_error": "In our tests its isomer shifts missed 11 measured ones by 0.06 mm/s on average, of a range of 1.9."}, "notes": ["The parameters are for atoms at rest. Velocities are for the γ ray of 89.4 keV. The coupling is eQVzz, for the excited level's tabulated quadrupole moment Q of +231 mb (Stone, IAEA, INDC(NDS)-0833, 2021). A site's number counts its element's sites in the structure's order.", "The isomer shift is against Ru metal, from the density at the nucleus by a straight line that is fitted to the measured shifts of 11 sites. Four of those are complex ions, which we calculated in salts of our own choice. We haven't compared this nucleus's calculated couplings with measured ones.", "Spin–orbit coupling is left out, which can move the gradients at and beside Hf. In our tests it moved some heavy elements' by next to nothing, and Bi's in Bi₂Se₃ by over half."], "structure": {"cell": {"a": 3.222, "b": 4.462, "c": 8.917}, "sites": [["Hf", "1a", 0, 0, 0], ["Hf", "2r", 0, 0.5, 0.2598], ["Ru", "1f", 0.5, 0.5, 0], ["Ru", "1h", 0.5, 0.5, 0.5], ["Ru", "2s", 0.5, 0, 0.2592], ["Ge", "1c", 0, 0, 0.5]], "relaxed_in": "r²SCAN", "starting_structure": "a calculated one from the Alexandria database"}, "values": {"sites": {"Ru1": {"isomer_shift_mm_per_s": -0.09, "quadrupole_coupling_mm_per_s": 0.06, "Vzz_1e21_V_per_m2": 0.74, "asymmetry": 0.07, "Vzz_axis": "along b"}, "Ru2": {"isomer_shift_mm_per_s": -0.47, "quadrupole_coupling_mm_per_s": 0.37, "Vzz_1e21_V_per_m2": 4.76, "asymmetry": 0.43, "Vzz_axis": "along a"}, "Ru3": {"isomer_shift_mm_per_s": -0.29, "quadrupole_coupling_mm_per_s": 0.25, "Vzz_1e21_V_per_m2": 3.21, "asymmetry": 0.6, "Vzz_axis": "along a"}}, "mean_isomer_shift_mm_per_s": -0.29}, "ground_state": {"method": "r²SCAN", "program": "dft", "energy_above_hull_meV_per_atom": 51, "magnetic_order": "none"}, "notes_on_the_results": {"notes": ["At Ru1, a coarser mesh of k-points changes the quadrupole coupling by 0.01 mm/s.", "By Löwdin's projections, Ru1's d orbitals hold 7.39 electrons, and dxy + dx²−y² − (dxz + dyz)/2 − dz² is 0.00, with z along the axis of Vzz; Ru2's d orbitals hold 7.50 electrons, and dxy + dx²−y² − (dxz + dyz)/2 − dz² is −0.01, with z along the axis of Vzz; Ru3's d orbitals hold 7.44 electrons, and dxy + dx²−y² − (dxz + dyz)/2 − dz² is +0.02, with z along the axis of Vzz. These counts move charge from anions to cations, so they compare only between sites with like neighbours, and to about 0.03 electron. A positive imbalance makes Vzz more positive, but uneven p orbitals, which aren't counted, often outweigh it."]}, "run_times": {"this_property": ["r²SCAN single point with electric field gradients, 2 runs (8 atoms): 19 s (1,400 k-points) and 32 s (3,136 k-points) on 16 vCPUs.", "r²SCAN single point (8 atoms, 640 k-points): 29 s on 4 vCPUs (AMD EPYC).", "Together these used 16 vCPU-minutes."]}}